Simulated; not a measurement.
{"property": "migration barrier of a dopant or an impurity", "host": "SiC", "host_structure": "3C", "guest": "Al", "defect": "interstitial Al", "charge": 3, "unpaired_electrons": 0, "choice_of_charge": "A rough first look in r²SCAN tried the charges +3 and +1, and set aside +1, for which it had no lowest form that held its carriers. This one was taken as the only one left. It needn't be the stable one at a given Fermi level.", "definition": "The highest point of the lowest path that was found on which the guest can travel without end in at least one direction, counted from the defect's lowest form (a form is a relaxed local minimum), at a fixed charge and spin. As for diffusion in equilibrium, the path needn't pass through that form, though a guest that starts there has to get out of it first. The guest may take a host atom's site while that atom stays beside it (within 3.3 Å for the lowest form, unless the path has a lower one, and about 4.7 Å on the way, or 0.3 Å more in the larger cell). It leaves out the energy to form the defect, and any trapping at others.", "method": "Plane-wave PAW DFT in our DFT code, on the host's r²SCAN lattice, with the supercell fixed and all atoms free. Forms were relaxed from many starts and joined by climbing-image elastic bands, in r²SCAN at 420 eV, in 128 sites with one mean-value k-point. The search then went on from its low forms and hops in 250 sites with one mean-value k-point. In all it took 61 relaxations and 35 bands in r²SCAN. r²SCAN's barrier is from single points on the deciding structures, at 520 eV with 2×2×2 k-points. HSE06's adds to each of those the change from r²SCAN to HSE06 in the 128-site cell, where both relaxed the forms and the bands. HSE06 had no search of its own. The barrier has no spin polarisation. Single points at 420 eV, with the searches' k-points, then tested the lowest form and the highest saddle against r²SCAN's triplet and, if that lay under 2.5 eV above, against a start with opposite spins. Warnings about magnetism can come from those. A charged cell has a uniform background, and no correction, which would nearly cancel in a barrier. There is no zero-point, thermal, spin–orbit or added dispersion term.", "known_errors": "Against measured barriers of interstitials, r²SCAN missed 13 in covalent semiconductors, mostly silicon, by 0.11 eV on average (at worst 0.75 too low); 5 of H, Li and He in TiO₂, SnO₂ and In₂O₃ by 0.42 eV on average (at worst 1.15 too low); and 10 loosely measured ones, most in nitrides, by 0.43 eV on average (at worst 1.15 too low). HSE06 did about as well. None was of a halogen or in HfO₂, ZrO₂ or Al₂O₃, and a measured barrier can include trapping or be along a harder direction. The search can miss a lower form or path. A second one, with other random starts and twice the effort, moved 3 of 97 barriers by over 0.1 eV. VASP, on the same structures, came within 0.02 eV of 18 r²SCAN barriers of closed-shell defects in hosts with a gap, on average, and 0.11 at worst.", "migration_barrier_eV": {"r2SCAN": 3.07, "HSE06": 3.09}, "r2SCAN_barrier_is_for_travel": "in all three dimensions", "directions": {"about": "These are r²SCAN's as relaxed, and those by extent count from form A. Directions and planes are in the conventional cell, and stand for their equivalents, which together may span more dimensions than one path does. All but the lowest had a lighter search, and so are upper bounds.", "r2SCAN_barriers_by_extent_of_travel_eV": {"in all three dimensions": 3.07}}, "path": {"about": "Structures and energies here are r²SCAN's as relaxed, before the final single points, and energies count from form A. A letter stands for all of a form's copies by symmetry, and a hop may be taken either way. Up to five of the lowest forms are listed, with those on the path. Other atoms than those named may lie well off their sites.", "forms": {"A": {"r2SCAN_energy_eV": 0.0, "is": "Al between the sites. Nearest to the guest are 4 C at 1.89 Å."}, "B": {"r2SCAN_energy_eV": 1.25, "is": "Al on a site of Si, with a displaced Si atom 2.4 Å from it. Nearest to the guest are 2 C at 1.88 to 1.89 Å and 2 C at 2.12 to 2.13 Å."}, "C": {"r2SCAN_energy_eV": 2.33, "is": "Al between the sites. Nearest to the guest are 6 C at 2.13 to 2.14 Å and 4 Si at 2.16 Å."}, "D": {"r2SCAN_energy_eV": 3.77, "is": "Al 0.4 Å from a site of Si, with a displaced Si atom 2.1 Å from it. Nearest to the guest are 1 C at 1.80 Å, 3 C at 2.08 to 2.09 Å and 1 Si at 2.15 Å."}}, "hops": [{"hop": 1, "between": ["A", "C"], "largest_moves": "Al by 1.9 Å", "r2SCAN_energies_along_it_eV": [0.0, 1.56, 3.07, 2.65, 2.33], "is_the_highest": true}], "a_sequence_of_hops_that_repeats": [1, 1], "at_the_highest_saddle": "Nearest to the guest are 3 C at 1.89 to 1.90 Å and 3 Si at 2.15 to 2.16 Å."}, "r2SCAN_as_relaxed_by_sites_in_the_supercell_eV": {"128": 3.12, "250": 3.07, "128, for the larger cell's form and saddle": 3.12}, "structures": {"about": "The cells are the host's r²SCAN ones. The atoms are those within 4.5 Å of the guest, in Å from it, as r²SCAN relaxed them. The saddle needn't lie beside the lowest form.", "space_group": "F-43m (216)", "conventional_cell_ang": [[4.356, 0.0, 0.0], [0.0, 4.356, 0.0], [0.0, 0.0, 4.356]], "supercell_ang": [[0.0, 10.891, 10.891], [10.891, 0.0, 10.891], [10.891, 10.891, 0.0]], "lowest_form": ["Al 0.00 0.00 0.00", "C -1.09 1.09 1.09", "C -1.09 -1.09 -1.09", "C 1.09 -1.09 1.09", "C 1.09 1.09 -1.09", "Si 2.38 0.00 0.00", "Si 0.00 0.00 2.38", "Si 0.00 -2.38 0.00", "Si 0.00 2.38 0.00", "Si 0.00 0.00 -2.38", "Si -2.38 0.00 0.00", "C 1.11 1.11 3.30", "C 3.30 1.11 1.11", "C 1.11 3.30 1.11", "C 1.11 -3.30 -1.11", "C 3.30 -1.11 -1.11", "C -1.11 -1.11 3.30", "C 1.11 -1.11 -3.30", "C -1.11 -3.30 1.11", "C -3.30 -1.11 1.11", "C -3.30 1.11 -1.11", "C -1.11 3.30 -1.11", "C -1.11 1.11 -3.30", "Si 2.19 2.19 2.19", "Si -2.19 -2.19 2.19", "Si 2.19 -2.19 -2.19", "Si -2.19 2.19 -2.19", "Si -2.21 2.21 2.21", "Si -2.21 -2.21 -2.21", "Si 2.21 -2.21 2.21", "Si 2.21 2.21 -2.21"], "highest_saddle": ["Al 0.00 0.00 0.00", "C -0.43 -1.79 -0.43", "C -0.43 0.43 1.79", "C 1.79 0.43 -0.43", "Si -1.84 -0.79 0.79", "Si 0.79 -0.78 -1.84", "Si 0.79 1.84 0.78", "Si -1.52 1.53 -1.53", "C -2.60 0.40 -0.40", "C -0.40 2.60 -0.40", "C -0.40 0.40 -2.60", "C 1.76 -1.76 1.76", "Si 0.70 -2.89 0.69", "Si 0.70 -0.69 2.89", "Si 2.90 -0.69 0.69", "Si -1.53 1.54 2.89", "Si -1.53 -2.89 -1.54", "Si 2.89 1.54 -1.54", "C 1.87 -1.86 -2.70", "C 1.87 2.70 1.86", "C -2.70 -1.87 1.87", "Si -3.71 1.53 0.70", "Si -3.71 -0.70 -1.53", "Si -1.52 3.71 0.70", "Si -1.52 -0.70 -3.71", "C -2.59 2.60 1.77", "C -2.59 -1.77 -2.60", "Si 0.70 3.71 -1.53", "Si 0.70 1.53 -3.71", "C 1.77 2.60 -2.60", "C -0.42 -3.95 1.77", "C -0.42 -1.77 3.95", "C 1.77 0.42 3.95", "C 1.77 -3.95 -0.42", "C 3.95 0.42 1.77", "C 3.95 -1.77 -0.42", "Si -1.49 -2.90 2.90", "Si 2.90 -2.90 -1.50", "Si 2.90 1.50 2.90", "C -2.58 2.59 -2.59"]}, "warnings_in_any_run_including_those_set_aside": {"cutoff_below_recommended": "The cutoff of 420 eV is below the recommended 500 eV.", "neb_end_point": "The last end point has a residual force of 0.0983 eV/Å, so the barrier from this end point is underestimated.", "lost_moment": "An atom or the cell lost its initial magnetic moment."}, "run_times": ["a first look at one charge, with several r²SCAN relaxations side by side, in our DFT code (129 atoms): 98 s on 16 vCPUs (AMD EPYC).", "a stretch of the search, which is many r²SCAN relaxations and elastic bands, in our DFT code, 2 runs (129 to 251 atoms): 606 to 2,611 s each on 16 vCPUs (AMD EPYC).", "r²SCAN single point, in our DFT code, 2 runs (129 atoms): 16 to 24 s each on 16 vCPUs (AMD EPYC).", "r²SCAN single point, at the higher cutoff and on the finer mesh, in our DFT code, 2 runs (251 atoms): 102 to 106 s each on 16 vCPUs (AMD EPYC).", "relaxations in r²SCAN and then in HSE06, in our DFT code (129 atoms): 65 s on 16 vCPUs (AMD EPYC).", "elastic bands in r²SCAN and then in HSE06, with their ends' relaxations, in our DFT code (129 atoms): 201 s on 16 vCPUs (AMD EPYC).", "HSE06 single point, in our DFT code (129 atoms): 53 s on 16 vCPUs (AMD EPYC).", "r²SCAN single points that test a closed shell against spin-polarised states, in our DFT code (251 atoms): 222 s on 16 vCPUs (AMD EPYC).", "r²SCAN and HSE06 single points that test a closed shell against spin-polarised states, in our DFT code, 2 runs (129 atoms): 319 to 373 s each on 16 vCPUs (AMD EPYC)."]}